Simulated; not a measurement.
{"formula": "Sc2Mg2PdPt2Zn", "space_group": "P-4m2", "property": "surface energy and work function", "of": {"face": "(0 0 1)", "terminations": ["half a plane of PtZn, with ScMg at 1.64 Å beneath it as cut", "half a plane of PtZn, with ScMg at 1.64 Å beneath it as cut"]}, "method": {"name": "r²SCAN on a slab", "program": "dft", "known_error": "In our r²SCAN tests, work functions were 0.2 eV too low on average and up to 0.7 (37 faces of 16 crystals), and five elements' mean surface energies within 21% of measurement; compounds' are untested."}, "notes": ["The surface stress is rough: in our test on one face of a metal, it went from 0.8 to 1.9 N/m with the mesh and the thickness.", "The cut leaves half of one plane on each side, and a face that ends in a whole plane can have very different values.", "The cut breaks 14.5 Pt–Zn (3.22 to 3.25 Å), 9.6 Mg–Pt (2.80 Å), 9.6 Mg–Zn (2.80 Å), 9.6 Sc–Mg (3.28 Å), 9.6 Sc–Pt (2.81 Å), 9.6 Sc–Zn (2.81 Å) and 4.8 Pd–Pt (3.25 Å) bonds per nm², for the two new faces together.", "The slab's two sides end in the same planes, but their atoms may lie differently, so its energy and stress are their means, and any pair of numbers has one for each.", "The slab is bare and stoichiometric. A learned potential (PET-OMat) chose its cut and starting positions, from which r²SCAN relaxed it, with its middle held. A reconstruction may have been missed, and no other thickness was tried.", "The values leave out spin–orbit coupling."], "caution": "Some of these results are doubtful; see the notes after them.", "values": {"mean_surface_energy_J_per_m2": 1.46, "work_function_eV": [3.9, 3.86], "mean_tensile_surface_stress_averaged_over_directions_N_per_m": 0.7, "outer_atoms_move_out_from_slab_middle_A": [{"Pt": -0.18, "Zn": 0.94}, {"Pt": -0.17, "Zn": 1.07}]}, "structure": {"cell": {"a": 4.555, "c": 6.493}, "sites": [["Sc", "2g", 0, 0.5, 0.2454], ["Mg", "2g", 0, 0.5, 0.7507], ["Pd", "1a", 0, 0, 0], ["Pt", "1b", 0.5, 0.5, 0], ["Pt", "1d", 0, 0, 0.5], ["Zn", "1c", 0.5, 0.5, 0.5]], "relaxed_in": "r²SCAN", "starting_structure": "a calculated one from the Open Quantum Materials Database", "slab": {"atoms": 32, "thickness_A": 13.0, "surface_cell": {"a": 4.55, "b": 9.11, "gamma": 90.0}}}, "ground_state": {"method": "r²SCAN", "program": "dft", "energy_above_hull_meV_per_atom": 35, "magnetic_order": "none"}, "notes_on_the_results": {"notes": ["Relaxing moves Zn atoms by up to 2.5 Å, so the values are of a face that has rearranged, and may no longer end as it was cut.", "Another cut of this face gives 1.44 J/m², as the mean of its two sides."]}, "run_times": {"this_property": ["The learned potential PET-OMat, first guess at the structure, which DFT may not use (8 atoms): 8 s on 4 vCPUs (AMD EPYC).", "The learned potential PET-OMat, screening and relaxations of candidate slabs, 3 runs (at most 112 atoms): from 35 s (1 face) to 5.7 min (13 faces) on 16 vCPUs (AMD EPYC), summing to 7.3 min.", "r²SCAN relaxation in a fixed cell, 4 runs (cell with vacuum): from 16 s (16 atoms, 64 k-points, 4 steps) to 1.7 min (40 atoms, 24 k-points, 5 steps) on 16 vCPUs, summing to 3.9 min.", "r²SCAN single point, 5 runs: from 50 s (16 atoms, 144 k-points, cell with vacuum) to 2.1 min (40 atoms, 54 k-points, cell with vacuum) on 16 vCPUs, summing to 5.7 min.", "r²SCAN single point, 3 runs (8 atoms): from 51 s (1,440 k-points) to 3.8 min (1,566 k-points) on 4 vCPUs (Intel Xeon), summing to 6.0 min.", "Together these used 4.9 vCPU-hours.", "These runs were for 4 cuts of its faces together."]}}